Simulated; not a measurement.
{"formula": "RbB3N2H12", "space_group": "P2_1/c", "property": "spin–orbit splittings at the band edges", "method": {"name": "r²SCAN with spin–orbit coupling", "program": "dft", "known_error": "In our tests on 11 semiconductors with no atom heavier than tellurium, r²SCAN's split-off energies were typically 5% under the measured ones (in Carrier and Wei, arXiv:cond-mat/0403409), while its gaps are usually too narrow, and its spin splittings have had only one test against measurement (Sakano et al., arXiv:1205.3005)."}, "notes": ["The bands, and so the gap, were made self-consistent with spin–orbit coupling, with no atom moved.", "The crystal has an inversion, which with time reversal keeps every level twofold, so no band's spins are split.", "Coordinates of k are in the reciprocal axes of the conventional cell.", "The remaining notes are on the crystal's structure and ground state.", "The gap in r²SCAN is typically 20 to 30% too narrow, by our tests."], "values": {"r²SCAN_gap_without_the_coupling_eV": 6.62, "r²SCAN_gap_with_the_coupling_eV": 6.62, "valence_top_at": "near k = (0.25, 0, 0.42)", "conduction_bottom_at": "zone-boundary point k = (0.5, 0, 0)", "valence_spin_splitting_meV": 0, "valence_spin_splitting_coefficient_α_eV_Å": 0, "conduction_spin_splitting_meV": 0, "conduction_spin_splitting_coefficient_α_eV_Å": 0}, "structure": {"cell": {"a": 7.462, "b": 4.741, "c": 19.362, "beta": 96.93}, "sites": [["Rb", "4e", 0.0218, 0.1344, 0.1306], ["B", "4e", 0.2495, 0.1423, 0.3088], ["B", "4e", 0.2825, 0.6408, 0.5123], ["B", "4e", 0.398, 0.7051, 0.142], ["N", "4e", 0.427, 0.693, 0.0637], ["N", "4e", 0.4507, 0.0262, 0.3141], ["H", "4e", 0.1334, 0.7406, 0.5164], ["H", "4e", 0.1495, -0.0186, 0.2731], ["H", "4e", 0.2458, 0.1233, 0.7825], ["H", "4e", 0.2051, 0.3463, 0.8674], ["H", "4e", 0.2497, 0.6102, 0.149], ["H", "4e", 0.3212, 0.6639, 0.4529], ["H", "4e", 0.2859, 0.1083, 0.0292], ["H", "4e", 0.4094, 0.5504, 0.6618], ["H", "4e", 0.4265, 0.4869, 0.0487], ["H", "4e", 0.4541, 0.6752, 0.8329], ["H", "4e", 0.4477, 0.2316, 0.9423], ["H", "4e", 0.4852, 0.0034, 0.265]], "relaxed_in": "r²SCAN", "starting_structure": "a measured one from the Crystallography Open Database"}, "ground_state": {"method": "r²SCAN", "program": "dft", "energy_above_hull_meV_per_atom": 44, "magnetic_order": "none"}, "notes_on_the_results": {"notes": ["Without the coupling, neither edge is a threefold level that lies clear of the other bands, so no split-off energy is given."]}, "run_times": {"this_property": ["r²SCAN+SOC single point with band energies (72 atoms, 18 k-points, with a search for the band edges over many further k-points): 40 s on 16 vCPUs (AMD EPYC)."]}}